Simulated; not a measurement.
{"material": "amorphous SiO₂/largely crystalline HfO₂ with an oxide layer of W", "family": "dipole layers between amorphous silica and largely crystalline hafnia", "design": {"dopant": "W", "codopant": null, "share": 50}, "added_cations_1e14_per_cm2": {"W": 7.26}, "method": "Learned potentials made this structure. NEP89 quenched the two films, and PET-MAD relaxed them, and then, with every mass set to 25 u, melted the middle of the stack at 5000 K, held it at 3200 K for 4.5 ps, cooled it to 1400 K in 9 ps and then to 100 K, and relaxed it. r²SCAN at 500 eV (PAW, Γ point, dipole correction) then relaxed it for up to 12 steps, towards 0.12 eV/Å. Atoms tagged 0 stayed where the potentials put them, and those tagged 2 moved as one body. The undoped stacks' and crystalline oxides' values were calculated beforehand in the DFT code, with the same PAW files. A threshold shift is the vacuum step of a blank, which is the same stack with a layer of HfO₂, less this stack's.", "check_against_measurements": "This method missed its check: for six elements, differences between mean shifts were 0.32 V off, where 0.25 was allowed and predicting no change gives 0.44. That supports a large change's direction, and not its size. The other quantities are unchecked. No measured shift was compared for W.", "limits": "There is no silicon channel, gate metal or fixed charge, and the layer was put at the interface by hand. The potentials have no explicit long-range electrostatics. PET-MAD's energies favour large dipoles more than r²SCAN's do, so it probably exaggerates differences between layers. The slab's free faces can set its gap. The melt's height is fixed by an assumed volume for each oxide, which the added thickness mostly repeats.", "note": "This is one small glass. Its step scatters from glass to glass by 0.6 to 1.2 V, depending on the layer, so only the mean of many is a prediction. A state's shares are as the DFT code divides it among the atoms, and another division would give other shares.", "zero_of_the_shifts": "The blank only adds HfO₂ to HfO₂, which should shift nothing, yet its vacuum step lies 0.26 ± 0.05 V from that of the stack with no layer, for an unknown cause. So the zero of these shifts is unsure by about that much, and those from the blank were mostly more negative than the measured ones. This layer's mean shift is negative from the blank and positive from the stack with no layer, so the calculation doesn't show which way it moves a threshold.", "threshold_shift_of_all_cells_V": {"mean": -0.239, "standard_error": 0.08, "cells": 127, "mean_from_the_stack_with_no_layer": 0.022}, "r2SCAN": {"vacuum_step_hafnia_less_silica_eV": 1.202, "slab_gap_eV": 2.441, "highest_filled_state_shares": {"O": 0.96, "Si": 0.0, "Hf": 0.04, "W": 0.0}, "lowest_empty_state_shares": {"O": 0.4, "Si": 0.01, "Hf": 0.01, "W": 0.59}, "threshold_shift_V": -2.17, "largest_force_left_eV_per_angstrom": 0.11, "dopants": {"W": {"effective_coordination_number": 3.96, "oxygen_bond_angstrom": 1.8, "share_of_its_oxygens_on_Si": 0.16, "share_of_its_oxygens_on_Hf": 0.53}}, "Si_O_Si_bridges": 44, "oxygens_on_one_Si": 7, "O_O_bonds": 0}, "structure_from_the_learned_potentials": {"cell_angstrom": [10.5, 10.5, 31.0], "elements": "O O O Si O O Si O O Si Si Si O O Si Si O Si O Si O Si Si Si O O Si O Si O O O Si Si O O Si O O Si O O Si O O O O O O O O O O Si O Si Si O O Si O O O O O O O O Si O O O O Hf Hf O O O O O O O O Hf Hf O O Hf O O O Hf O O O O Hf Hf O O O O Hf O Hf O O O Hf O Hf Hf O O O O O Hf Hf Hf O O O Hf Hf O O Hf O Hf O O O Hf O Hf O O O O Hf O Hf O O O O O O O O W O O O O O O O W O O O O O O O W W W W W O O W O", "tags": "01101111001111000100001000001101110101111011110100001100111001111000101021211221222121121211111111222211122221221211122112212211122222112112221111111111111111111111111111111111", "positions_angstrom": [[9.99, 1.163, 5.435], [6.764, 1.117, 10.966], [2.685, 1.048, 14.169], [6.334, 0.602, 7.225], [10.243, 8.198, 9.367], [7.324, 5.41, 12.401], [8.194, 4.199, 12.987], [0.504, 9.317, 11.435], [8.33, 4.993, 7.928], [7.31, 4.896, 9.192], [0.019, 1.647, 9.294], [3.816, 7.871, 9.607], [8.345, 9.507, 10.673], [0.317, 2.825, 10.357], [10.016, 8.405, 7.816], [2.273, 7.023, 7.045], [2.165, 5.665, 6.147], [7.485, 6.747, 11.521], [5.89, 4.426, 8.511], [10.462, 2.546, 6.224], [2.137, 4.033, 8.216], [7.879, 7.685, 6.002], [3.871, 3.975, 11.643], [8.198, 4.75, 6.311], [9.816, 9.944, 7.315], [5.176, 10.099, 6.673], [4.969, 8.501, 6.895], [7.59, 0.715, 6.207], [6.121, 2.148, 12.014], [7.038, 6.286, 10.008], [8.616, 7.689, 7.439], [5.315, 3.348, 11.23], [9.937, 4.136, 10.669], [9.676, 8.585, 10.829], [2.608, 6.528, 8.57], [8.369, 4.046, 10.142], [9.007, 10.452, 5.99], [2.941, 2.806, 12.237], [3.07, 4.693, 10.456], [7.754, 0.335, 9.98], [2.767, 0.236, 11.659], [3.49, 7.952, 6.451], [5.878, 8.184, 13.707], [9.052, 7.247, 11.518], [9.02, 1.225, 9.631], [4.114, 7.15, 10.949], [8.546, 9.016, 5.238], [9.67, 4.193, 12.276], [6.987, 0.029, 8.59], [0.841, 7.789, 7.094], [8.214, 6.169, 5.468], [1.482, 3.083, 5.864], [10.378, 0.652, 21.187], [3.337, 1.304, 12.747], [6.249, 7.796, 6.157], [5.566, 3.624, 7.112], [1.974, 5.103, 9.396], [6.572, 7.834, 12.274], [1.136, 0.518, 9.531], [2.477, 4.132, 6.632], [10.492, 2.224, 7.807], [4.982, 1.326, 12.834], [1.768, 6.974, 12.442], [2.683, 9.01, 9.698], [0.158, 6.332, 15.462], [5.664, 2.043, 7.425], [4.088, 3.887, 6.484], [4.992, 8.235, 8.484], [1.762, 10.005, 10.636], [6.736, 4.058, 6.064], [0.466, 5.279, 9.998], [9.41, 3.754, 5.881], [3.623, 0.401, 23.748], [1.281, 9.844, 20.797], [2.21, 5.658, 24.233], [0.903, 6.746, 18.381], [8.759, 4.663, 18.143], [8.831, 2.159, 25.712], [8.833, 9.155, 25.714], [2.537, 9.118, 22.194], [1.095, 0.408, 23.948], [6.346, 3.91, 23.948], [0.774, 9.159, 25.76], [8.475, 0.676, 21.47], [10.127, 0.408, 25.34], [7.52, 5.645, 22.109], [8.159, 10.322, 19.436], [2.212, 9.158, 24.233], [7.94, 1.181, 15.671], [8.832, 5.66, 25.715], [8.088, 6.566, 16.784], [3.263, 3.878, 21.285], [3.35, 0.004, 20.157], [7.664, 7.666, 19.946], [6.194, 4.462, 16.552], [7.957, 9.202, 21.969], [3.977, 7.045, 21.739], [4.229, 0.825, 21.714], [8.875, 7.402, 23.755], [3.581, 9.156, 25.706], [8.875, 0.404, 23.757], [0.773, 2.159, 25.761], [10.067, 3.692, 19.368], [5.473, 9.124, 18.78], [1.142, 6.438, 20.293], [6.347, 0.41, 23.947], [3.622, 3.905, 23.75], [1.094, 3.908, 23.945], [4.875, 7.408, 25.335], [9.763, 5.679, 20.539], [7.463, 9.159, 24.24], [2.21, 2.159, 24.232], [4.285, 8.418, 13.309], [6.021, 2.158, 25.761], [2.342, 5.76, 22.061], [7.391, 2.137, 22.274], [2.587, 2.084, 22.039], [4.874, 0.407, 25.333], [10.127, 3.908, 25.339], [1.724, 6.114, 16.79], [1.409, 9.352, 18.924], [1.096, 7.407, 23.947], [6.348, 7.41, 23.95], [6.777, 3.855, 21.399], [4.875, 3.908, 25.334], [6.022, 5.658, 25.762], [8.558, 7.858, 14.419], [4.721, 6.185, 16.381], [4.85, 5.276, 21.432], [7.462, 2.159, 24.24], [3.58, 2.156, 25.703], [3.582, 5.659, 25.704], [0.775, 5.657, 25.759], [10.127, 7.407, 25.339], [3.337, 10.147, 16.945], [8.815, 7.176, 21.545], [3.624, 7.404, 23.748], [5.412, 8.406, 21.408], [1.107, 2.218, 18.904], [8.872, 3.906, 23.757], [7.462, 5.659, 24.242], [6.021, 9.16, 25.761], [3.3, 9.02, 18.566], [3.058, 7.405, 20.02], [4.135, 5.158, 12.723], [6.542, 9.571, 14.256], [0.154, 8.079, 21.152], [1.748, 9.018, 15.04], [3.063, 6.378, 14.797], [6.427, 4.192, 19.409], [0.548, 0.59, 16.298], [2.357, 3.151, 18.012], [8.477, 4.707, 14.524], [6.183, 0.311, 20.929], [7.32, 2.833, 12.899], [3.641, 3.307, 19.31], [9.192, 2.059, 18.084], [5.826, 7.015, 14.826], [8.629, 3.038, 20.515], [8.903, 6.362, 15.266], [2.841, 2.108, 16.718], [5.87, 6.536, 18.042], [3.347, 4.84, 17.001], [9.428, 10.303, 13.809], [6.526, 1.312, 17.892], [3.374, 7.433, 17.175], [0.95, 4.292, 17.404], [3.335, 6.815, 13.064], [8.118, 0.733, 17.742], [6.539, 9.116, 20.184], [8.209, 10.055, 14.976], [6.997, 5.091, 17.991], [8.543, 9.518, 16.733], [5.009, 2.68, 21.49], [2.077, 0.087, 15.686], [1.464, 4.406, 20.122]]}, "structure_after_r2SCAN": {"cell_angstrom": [10.5, 10.5, 31.0], "elements": "O O O Si O O Si O O Si Si Si O O Si Si O Si O Si O Si Si Si O O Si O Si O O O Si Si O O Si O O Si O O Si O O O O O O O O O O Si O Si Si O O Si O O O O O O O O Si O O O O Hf Hf O O O O O O O O Hf Hf O O Hf O O O Hf O O O O Hf Hf O O O O Hf O Hf O O O Hf O Hf Hf O O O O O Hf Hf Hf O O O Hf Hf O O Hf O Hf O O O Hf O Hf O O O O Hf O Hf O O O O O O O O W O O O O O O O W O O O O O O O W W W W W O O W O", "tags": "01101111001111000100001000001101110101111011110100001100111001111000101021211221222121121211111111222211122221221211122112212211122222112112221111111111111111111111111111111111", "positions_angstrom": [[9.99, 1.163, 5.435], [6.832, 1.161, 10.948], [2.792, 1.058, 14.162], [6.334, 0.602, 7.225], [10.262, 8.212, 9.358], [7.385, 5.406, 12.394], [8.264, 4.219, 13.013], [0.54, 9.334, 11.416], [8.33, 4.993, 7.928], [7.31, 4.896, 9.192], [0.049, 1.647, 9.296], [3.846, 7.898, 9.634], [8.367, 9.501, 10.662], [0.334, 2.834, 10.342], [10.016, 8.405, 7.816], [2.273, 7.023, 7.045], [2.165, 5.665, 6.147], [7.537, 6.742, 11.519], [5.89, 4.426, 8.511], [10.462, 2.546, 6.224], [2.137, 4.033, 8.216], [7.879, 7.685, 6.002], [3.935, 3.999, 11.631], [8.198, 4.75, 6.311], [9.816, 9.944, 7.315], [5.176, 10.099, 6.673], [4.969, 8.501, 6.895], [7.59, 0.715, 6.207], [6.187, 2.183, 12.006], [7.063, 6.286, 10.005], [8.616, 7.689, 7.439], [5.381, 3.375, 11.206], [9.954, 4.145, 10.654], [9.709, 8.595, 10.832], [2.608, 6.528, 8.57], [8.388, 4.044, 10.12], [9.007, 10.452, 5.99], [3.012, 2.819, 12.214], [3.12, 4.696, 10.432], [7.784, 0.332, 9.972], [2.829, 0.257, 11.637], [3.49, 7.952, 6.451], [6.0, 8.14, 13.741], [9.107, 7.234, 11.483], [9.056, 1.197, 9.593], [4.172, 7.176, 10.953], [8.546, 9.016, 5.238], [9.715, 4.2, 12.253], [6.987, 0.029, 8.59], [0.841, 7.789, 7.094], [8.214, 6.169, 5.468], [1.482, 3.083, 5.864], [10.887, 0.442, 21.149], [3.41, 1.322, 12.735], [6.249, 7.796, 6.157], [5.566, 3.624, 7.112], [2.001, 5.106, 9.402], [6.655, 7.844, 12.272], [1.185, 0.538, 9.52], [2.477, 4.132, 6.632], [10.492, 2.224, 7.807], [5.053, 1.34, 12.801], [1.856, 6.979, 12.493], [2.704, 9.025, 9.688], [0.371, 6.284, 15.53], [5.664, 2.043, 7.425], [4.088, 3.887, 6.484], [4.992, 8.235, 8.484], [1.803, 10.029, 10.639], [6.736, 4.058, 6.064], [0.489, 5.286, 9.985], [9.41, 3.754, 5.881], [4.234, 0.154, 23.703], [1.825, 9.66, 20.803], [2.821, 5.411, 24.188], [1.298, 6.626, 18.384], [9.147, 4.707, 18.104], [9.442, 1.912, 25.667], [9.444, 8.908, 25.668], [3.158, 8.9, 22.138], [1.706, 0.162, 23.902], [6.957, 3.663, 23.903], [1.384, 8.912, 25.714], [9.016, 0.351, 21.507], [10.738, 0.161, 25.295], [8.09, 5.436, 22.057], [8.649, 10.158, 19.387], [2.822, 8.911, 24.188], [8.11, 1.125, 15.696], [9.443, 5.413, 25.67], [8.311, 6.615, 16.776], [3.822, 3.643, 21.211], [3.871, -0.198, 20.101], [8.243, 7.449, 19.832], [6.581, 4.381, 16.57], [8.505, 8.912, 21.936], [4.517, 6.824, 21.686], [4.772, 0.592, 21.664], [9.485, 7.156, 23.71], [4.192, 8.909, 25.661], [9.486, 0.156, 23.712], [1.384, 1.912, 25.716], [10.497, 3.693, 19.29], [5.989, 8.958, 18.692], [1.719, 6.288, 20.266], [6.958, 0.164, 23.902], [4.232, 3.658, 23.704], [1.704, 3.661, 23.9], [5.485, 7.161, 25.289], [10.355, 5.486, 20.515], [8.074, 8.912, 24.195], [2.82, 1.912, 24.187], [4.408, 8.398, 13.368], [6.632, 1.911, 25.716], [2.889, 5.529, 21.999], [8.012, 1.896, 22.196], [3.137, 1.855, 21.987], [5.485, 0.16, 25.288], [10.738, 3.66, 25.294], [2.002, 5.935, 16.786], [1.893, 9.185, 18.929], [1.707, 7.16, 23.902], [6.959, 7.163, 23.904], [7.318, 3.638, 21.377], [5.485, 3.661, 25.289], [6.632, 5.411, 25.717], [8.811, 7.851, 14.384], [5.037, 6.015, 16.429], [5.372, 5.047, 21.392], [8.072, 1.912, 24.194], [4.19, 1.909, 25.658], [4.192, 5.412, 25.659], [1.385, 5.41, 25.714], [10.738, 7.16, 25.294], [3.675, 9.957, 16.849], [9.362, 6.954, 21.502], [4.234, 7.157, 23.703], [6.031, 8.044, 21.278], [1.47, 2.093, 18.915], [9.483, 3.66, 23.712], [8.073, 5.412, 24.196], [6.632, 8.913, 25.716], [3.761, 8.869, 18.515], [3.595, 7.233, 19.96], [4.214, 5.176, 12.698], [6.68, 9.505, 14.311], [0.71, 7.893, 21.161], [2.048, 8.974, 14.887], [3.171, 6.269, 14.813], [6.833, 4.067, 19.387], [0.831, 0.374, 16.376], [2.735, 2.999, 18.033], [8.621, 4.732, 14.521], [6.694, -0.006, 20.948], [7.375, 2.858, 12.908], [4.114, 3.007, 19.242], [9.536, 2.01, 18.025], [5.996, 6.914, 14.788], [9.048, 3.096, 20.408], [9.127, 6.371, 15.272], [3.119, 1.927, 16.714], [6.128, 6.408, 18.073], [3.668, 4.67, 16.982], [9.509, 10.341, 13.716], [6.906, 1.22, 18.049], [3.689, 7.271, 17.133], [1.269, 4.127, 17.383], [3.419, 6.819, 13.136], [8.481, 0.659, 17.752], [7.078, 8.873, 20.074], [8.376, 10.023, 14.955], [7.364, 5.032, 18.022], [8.837, 9.456, 16.656], [5.559, 2.432, 21.416], [2.358, -0.016, 15.684], [2.08, 4.29, 19.939]]}, "run_times": ["melt and quench of 2 cells with the learned potential PET-MAD, 64 runs (176 atoms): 2,266 to 5,828 s each on 4 vCPUs (AMD EPYC, Intel Xeon).", "r²SCAN relaxation, 126 runs (176 atoms): 113 to 816 s each on 16 vCPUs (AMD EPYC, Intel Xeon).", "HSE06 single point, 4 runs (176 atoms): 574 to 992 s each on 16 vCPUs (AMD EPYC, Intel Xeon).", "r²SCAN relaxation (176 atoms): 554 s on 16 vCPUs (AMD EPYC)."]}